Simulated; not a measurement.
{"formula": "YSc2Ni", "space_group": "Cmcm", "property": "relaxed structure and formation energy", "method": {"name": "r²SCAN", "program": "dft", "known_error": "On alloys and other crystals with few anions or none in our tests, it missed measured formation enthalpies by 0.05 eV per atom and volumes by 1.5% on average. Its competing phases and elements may have used any of our builds. Put on one zero, their energies agreed within 0.13 meV per atom in nine of ten, but about one magnetic run in fifty ended in another state."}, "notes": ["A learned potential took the relaxation's first steps, and DFT finished it. No distortion of lower symmetry was looked for, except any that an order of spins or orbitals brings, so the crystal may be unstable against one.", "The hull is built from a list of measured and predicted phases of these elements, in the same method. Most of those were relaxed by a learned potential and then loosely by DFT, which in a few left the potential's cell as it was.", "In our tests the cohesive energies of 22 transition metals missed by 0.4 eV per atom on average, and a compound carries its elements' errors in proportion.", "The states at the Fermi level are averaged over about 0.1 eV.", "The formation energy is relative to hcp Y (ferromagnetic in r²SCAN, unlike the real metal; the moments lower that metal by about 40 meV per Y atom), hcp Sc (ferromagnetic in r²SCAN, unlike the real metal; the moments lower that metal by about 40 meV per Sc atom) and ferromagnetic fcc Ni.", "r²SCAN can give a metal moments that are too large, or that the real one lacks, and can choose the wrong order."], "caution": "Some of these results are doubtful; see the notes after them.", "values": {"formation_energy_eV_per_atom": -0.212, "energy_above_hull_meV_per_atom": 41, "cohesive_energy_eV_per_atom": 4.42, "band_gap_eV": 0.0, "states_at_fermi_level_per_eV_per_atom": 1.05, "unenhanced_sommerfeld_coefficient_mJ_per_K2_per_mol_of_atoms": 2.48, "density_g_per_cm3": 4.35, "volume_Å3_per_atom": 22.68, "magnetic_order": "ferromagnetic", "kind_of_order_is_decided_in_this_method": false, "net_moment_μB_per_formula_unit": 1.13, "dimensions_of_bonding": 3, "is_polar": false, "nearest_neighbours_Å": {"Sc–Ni": 2.6, "Y–Ni": 2.81}, "neighbours": {"Y": "2 Ni at 2.81 Å (75° apart), 2 Y at 3.44 Å and 10 Sc (4 at 3.45, 4 at 3.48 and 2 at 3.69 Å) [1 more Ni at 3.60 Å]", "Sc": "3 Ni (2 at 2.60 and 1 at 3.22 Å, the nearest two 83° apart), 6 Sc at 3.24 to 3.59 Å and 5 Y (2 at 3.45, 2 at 3.48 and 1 at 3.69 Å)", "Ni": "6 Sc (4 at 2.60 and 2 at 3.22 Å) and 2 Y at 2.81 Å"}, "shortest_distances_of_other_pairs_Å": {"Ni–Ni": 3.44}, "lowest_mixture_of_other_formulas": [{"formula": "Sc2Ni", "space_group": "Pnma", "share_of_atoms": 0.75, "formation_energy_eV_per_atom": -0.337, "structure_is_by_analogy": true}, {"formula": "Y", "share_of_atoms": 0.25}], "energy_above_that_mixture_meV_per_atom": 41}, "structure": {"cell": {"a": 3.443, "b": 11.646, "c": 9.051}, "sites": [["Y", "4c", 0, 0.0715, 0.25], ["Sc", "8f", 0, 0.3561, 0.071], ["Ni", "4c", 0, 0.7626, 0.25]], "relaxed_in": "r²SCAN", "before_relaxation": {"source": "a calculated one from the Alexandria database", "space_group": "Cmcm", "cell": {"a": 3.477, "b": 11.541, "c": 9.019}, "sites": [["Y", "4c", 0, 0.0725, 0.25], ["Sc", "8f", 0, 0.3595, 0.0692], ["Ni", "4c", 0, 0.7659, 0.25]]}}, "notes_on_the_results": {"notes": ["A rougher run with slight opposed spins ended close enough in energy to parallel spins that those may not be the lowest, so the kind of order isn't decided.", "Another structure of this formula, one from Alexandria in space group Pnma, lies 18 meV per atom below the crystal. That structure has a formation energy of −0.230 eV per atom and 22.5 Å³ per atom, and is listed with 16 atoms in its primitive cell. On its own mesh of k-points, that structure's gap is zero in r²SCAN."]}, "run_times": {"relaxation_and_ground_state": ["The learned potential PET-OMat, first guess at the structure, which DFT may not use (8 atoms): 8 s on 4 vCPUs (AMD EPYC).", "r²SCAN single point, 10 runs (8 atoms): from 14 s (160 k-points, light settings) to 78 s (160 k-points, spin-polarised, light settings) on 4 vCPUs (Intel Xeon), summing to 6.3 min.", "r²SCAN single point (8 atoms, 576 k-points, spin-polarised): 35 s on 16 vCPUs (Intel Xeon).", "r²SCAN relaxation, 2 runs (8 atoms): 19 s (192 k-points, 6 steps) and 57 s (288 k-points, spin-polarised, 7 steps) on 16 vCPUs (Intel Xeon).", "r²SCAN single point with band energies (8 atoms, 576 k-points, bands at 242 k-points, spin-polarised): 39 s on 16 vCPUs (Intel Xeon).", "Together these used 66 vCPU-minutes."]}}